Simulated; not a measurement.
{"formula": "Tl2ZrBr2Cl4", "space_group": "C2/m", "property": "spin–orbit splittings at the band edges", "method": {"name": "r²SCAN with spin–orbit coupling", "program": "dft", "known_error": "In our tests on 11 semiconductors with no atom heavier than tellurium, r²SCAN's split-off energies were typically 5% under the measured ones (in Carrier and Wei, arXiv:cond-mat/0403409), while its gaps are usually too narrow, and its spin splittings have had only one test against measurement (Sakano et al., arXiv:1205.3005)."}, "notes": ["The bands, and so the gap, were made self-consistent with spin–orbit coupling, with no atom moved.", "The crystal has an inversion, which with time reversal keeps every level twofold, so no band's spins are split.", "Coordinates of k are in the reciprocal axes of the conventional cell.", "The remaining notes are on the crystal's structure and ground state.", "The gap of a halide in r²SCAN+rVV10 is typically 25 to 35% too narrow, by our tests."], "values": {"r²SCAN_gap_without_the_coupling_eV": 3.29, "r²SCAN_gap_with_the_coupling_eV": 3.24, "valence_top_at": "near k = (0.42, 0.47, −0.4)", "conduction_bottom_at": "Γ", "valence_spin_splitting_meV": 0, "valence_spin_splitting_coefficient_α_eV_Å": 0, "conduction_spin_splitting_meV": 0, "conduction_spin_splitting_coefficient_α_eV_Å": 0}, "structure": {"cell": {"a": 12.656, "b": 7.02, "c": 7.097, "beta": 124.69}, "sites": [["Tl", "4i", 0.2464, 0, 0.7703], ["Zr", "2a", 0, 0, 0], ["Br", "4i", 0.2515, 0, 0.3029], ["Cl", "8j", 0.0235, 0.2466, 0.78]], "relaxed_in": "r²SCAN+rVV10", "starting_structure": "a calculated one from the Alexandria database"}, "ground_state": {"method": "r²SCAN+rVV10", "program": "dft", "energy_above_hull_meV_per_atom": 2, "magnetic_order": "none"}, "notes_on_the_results": {"notes": ["Without the coupling, the conduction edge at Γ has three levels within 130 meV. With it, the second pair of levels there lies 18 meV higher than the first, and the third 140 meV higher. The closest fit to one threefold level has a split-off energy of 26 meV. That doesn't count as a value, since unrelated levels can fit so small an energy by chance.", "Without the coupling, the valence edge isn't a threefold level that lies clear of the other bands, so it gets no split-off energy."]}, "run_times": {"this_property": ["r²SCAN single point, 2 runs (9 atoms): 9 s (48 k-points) and 13 s (144 k-points) on 4 vCPUs (Intel Xeon).", "r²SCAN single point with band energies (9 atoms, 48 k-points, bands at 88 k-points): 6 s on 16 vCPUs (Intel Xeon).", "r²SCAN single point with band energies, 2 runs (9 atoms, 48 k-points): 12 s (bands at 39 k-points) and 14 s (bands at 17 k-points) on 4 vCPUs (Intel Xeon).", "r²SCAN+SOC single point with band energies (9 atoms, 48 k-points, with a search for the band edges over many further k-points): 19 s on 16 vCPUs (Intel Xeon).", "Together these used 9.9 vCPU-minutes."]}}